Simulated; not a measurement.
{"reaction": "SiEtF3 → SiEtF2 + F", "what": "Loss of F from ethyltrifluorosilane as a radical, in the gas", "ligands": {"Et": "ethyl"}, "about": "Each species is calculated as one uncharged molecule in vacuum, in its lowest form found, whatever its form in a real solid, liquid or vapour. Molecules are chosen to fill series, and some have never been made.", "series": ["Loss of X from SiEtX3 as a radical, in the gas", "Loss of F from SiF3Z as a radical, in the gas"], "method": {"program": "The DFT code, in Gaussian basis sets, with all electrons and scalar relativity (X2C).", "structures": "Shapes, conformers and spins were searched with the learned potential OrbMol-v2. The lowest few of each spin were then relaxed in PBE0-D3(BJ), which also gave the harmonic vibrations. That used x2c-TZVPPall on C and H, and the energies' basis on other atoms.", "energies": "Single points on those structures, each with a search for lower electronic states, in x2c-TZVPPall (quadruple zeta from K on) with added diffuse functions, and with no counterpoise correction. Open shells are unrestricted, and so is a singlet where that lowers it. Each species has the spin that is lowest in ωB97M-V, which is the main method. ωB97M(2) is a double hybrid.", "CCSD(T)": "On restricted Hartree–Fock orbitals, in x2c-TZVPPall, plus MP2's change on going to x2c-QZVPPall with added diffuse functions. Hf to Hg instead have cc-pwCVTZ-PP and cc-pwCVQZ-PP, with core potentials. The valence is correlated, with any shells just under it, and the rest is frozen. It isn't extrapolated to a complete basis.", "thermal_terms": "An ideal gas at 1 bar, of rigid rotors with PBE0-D3(BJ)'s unscaled harmonic vibrations. The entropy of modes under about 100 cm⁻¹ is damped by Grimme's formula. Only one conformer counts, so entropies and free energies of floppy molecules are rough. All the methods share these terms, and the spin–orbit shift.", "charges_and_bond_orders": "Intrinsic charges and spin populations come from the DFT code's own form of intrinsic atomic orbitals, and bond orders are Wiberg–Mayer indices in similar orbitals.", "spin_orbit_coupling": "Only degenerate radicals' first-order lowering is counted, from their PBE0 orbitals, or for a free atom from the DFT code's built-in PBE atom."}, "check_against_measurements": "On 36 measured main-group bond enthalpies (nearly all to H, halogens or alkyls, and none of them to Ga or In), ωB97M-V is off by a mean of 10 kJ/mol (3.1%), and passes the marks that were set beforehand. Its changes between like molecules are 18% off, and 40 of the 40 clear ones have the right sign. The other methods' mean errors are PBE0-D3(BJ) 4.7% on 39, r²SCAN-D4 5.4% on 39, ωB97M(2) 3.3%, CCSD(T) 3.3% on 38. Cases that the two ωB97M functionals were probably fitted to don't count for those.", "check_of_the_search": "Of 139 random reactions that were searched again, with 2.5 times the effort and other random starts, 0 of 263 species and 2 of 32 saddles came out over 4 kJ/mol lower. The largest fall in a barrier was 41 kJ/mol (13%). The reaction enthalpies moved by a mean of 0.1 kJ/mol (0.04%). That leaves out 1 whose repeat hadn't ended.", "products_less_reactants": {"enthalpy_at_298_K_kJ_per_mol": {"ωB97M-V": 684.4, "PBE0-D3(BJ)": 656.2, "r²SCAN-D4": 666.8, "ωB97M(2)": 680.3, "CCSD(T)": 687.4}, "agreement": "The 5 values agree on its sign. They span 31 kJ/mol, or 5% of ωB97M-V's.", "its_parts_kJ_per_mol": {"ωB97M-V electronic energy": 692.6, "spin–orbit shift": -1.7, "PBE0-D3(BJ) zero-point energy": -10.8, "heating to 298 K": 4.3}, "PBE0-D3(BJ)_entropy_at_298_K_J_per_mol_K": 146, "ωB97M-V_Gibbs_energy_at_1_bar_kJ_per_mol": {"298 K": 641, "500 K": 611, "700 K": 581}, "D3(BJ)_dispersion's_part_of_PBE0's_value_kJ_per_mol": 1.2}, "the_broken_bond_in_PBE0-D3(BJ)": {"ligand": "F", "distances_Å": {"Si–F": 1.58}, "bond_order": 0.68, "relaxed_force_constant_N_per_m": 563, "ligand's_intrinsic_charge_e": -0.55, "ligand's_Bader_charge_e": -0.85, "electronic_energy_to_part_the_unrelaxed_fragments_kJ_per_mol": 669, "their_relaxation_afterwards_kJ_per_mol": {"the rest": -5, "the ligand": 0}}, "ceilings_on_the_rate": {"method": "A rough ceiling, as no path was searched: the equilibrium constant, times the rate at which the two products would rejoin if every collision of hard spheres 5 Å across did so, and at most kT/h. A barrier to rejoining, a change of spin or the need to line up makes the real rate lower, perhaps by powers of ten. It's the forward rate alone, in the high-pressure limit, so a small molecule at a reactor's pressure can be far slower, and a surface far faster. The rates aren't checked against measurements, and an error of 10 kJ/mol changes one 8-fold at 300 °C. The methods share their entropies, whose error can be tenfold too, and isn't in the spread.", "200 °C": {"log10_of_the_rate_per_s": {"ωB97M-V": -57.9, "PBE0-D3(BJ)": -54.8, "r²SCAN-D4": -56.0, "ωB97M(2)": -57.4, "CCSD(T)": -58.2}, "spread_across_methods_in_powers_of_ten": 3.4, "in_ωB97M-V": {"set_by": "the products' parting", "ΔH_kJ_per_mol": 685, "log10_of_the_prefactor_of_exp(−ΔH/RT)_per_s": 17.8}}, "300 °C": {"log10_of_the_rate_per_s": {"ωB97M-V": -44.7, "PBE0-D3(BJ)": -42.2, "r²SCAN-D4": -43.1, "ωB97M(2)": -44.4, "CCSD(T)": -45.0}, "spread_across_methods_in_powers_of_ten": 2.8, "in_ωB97M-V": {"set_by": "the products' parting", "ΔH_kJ_per_mol": 686, "log10_of_the_prefactor_of_exp(−ΔH/RT)_per_s": 17.8}}, "400 °C": {"log10_of_the_rate_per_s": {"ωB97M-V": -35.5, "PBE0-D3(BJ)": -33.3, "r²SCAN-D4": -34.1, "ωB97M(2)": -35.2, "CCSD(T)": -35.7}, "spread_across_methods_in_powers_of_ten": 2.4, "in_ωB97M-V": {"set_by": "the products' parting", "ΔH_kJ_per_mol": 686, "log10_of_the_prefactor_of_exp(−ΔH/RT)_per_s": 17.7}}}, "species": [{"species": "SiEtF3", "name": "ethyltrifluorosilane", "formula": "C2H5F3Si", "spin": "singlet", "starts_relaxed": {"by the learned potential": 16, "by DFT, until clearly higher": 1}, "in_PBE0-D3(BJ)": {"bonds_to_the_centre": [{"ligand": "Et", "count": 1, "distances_Å": {"Si–C": 1.834}, "bond_order": 0.85, "relaxed_force_constant_N_per_m": 323, "ligand's_intrinsic_charge_e": -0.28}, {"ligand": "F", "count": 3, "distances_Å": {"Si–F": 1.58}, "bond_order": 0.68, "relaxed_force_constant_N_per_m": 563, "ligand's_intrinsic_charge_e": -0.55}], "angles_degrees": {"C–Si–F": [112], "F–Si–F": [107]}, "centre's_charge_e": {"intrinsic": 1.93, "Bader": 3.2}, "dipole_moment_D": 2.58, "highest_filled_level_eV": -9.52, "orbital_gap_eV": 9.19, "zero_point_energy_kJ_per_mol": 197.6, "entropy_at_298_K_J_per_mol_K": 353, "strongest_harmonic_infrared_bands_[cm⁻¹,km/mol]": [[412, 43], [883, 191], [941, 106], [956, 140], [1000, 140]], "atoms_Å": "Si 0.000 0.000 0.000; C 0.778 -0.194 -2.704; C 0.362 -1.016 -1.483; H -0.006 0.505 -2.999; H 0.982 -0.842 -3.557; H 1.680 0.386 -2.506; H -0.529 -1.613 -1.702; H 1.144 -1.732 -1.212; F -1.175 1.024 -0.263; F -0.425 -0.887 1.236; F 1.254 0.851 0.448"}}, {"species": "SiEtF2", "name": "ethyldifluorosilicon", "formula": "C2H5F2Si", "spin": "doublet", "⟨S²⟩_in_ωB97M-V": 0.751, "starts_relaxed": {"by the learned potential": 24, "by DFT, until clearly higher": 2}, "in_PBE0-D3(BJ)": {"bonds_to_the_centre": [{"ligand": "Et", "count": 1, "distances_Å": {"Si–C": 1.871}, "bond_order": 0.89, "relaxed_force_constant_N_per_m": 257, "ligand's_intrinsic_charge_e": -0.24}, {"ligand": "F", "count": 2, "distances_Å": {"Si–F": 1.6}, "bond_order": 0.7, "relaxed_force_constant_N_per_m": 501, "ligand's_intrinsic_charge_e": -0.55}], "angles_degrees": {"C–Si–F": [109], "F–Si–F": [106]}, "centre's_charge_e": {"intrinsic": 1.35, "Bader": 2.33}, "centre's_intrinsic_spin_population": 0.79, "dipole_moment_D": 2.3, "highest_filled_level_eV": -6.43, "orbital_gap_eV": 3.99, "zero_point_energy_kJ_per_mol": 186.8, "entropy_at_298_K_J_per_mol_K": 340, "strongest_harmonic_infrared_bands_[cm⁻¹,km/mol]": [[432, 40], [853, 133], [895, 144], [1032, 33], [3053, 29]], "atoms_Å": "Si 0.000 0.000 0.000; C -2.517 0.305 -1.256; C -1.799 -0.488 -0.163; H -2.497 1.375 -1.049; H -3.562 -0.002 -1.327; H -2.056 0.146 -2.232; H -1.831 -1.563 -0.365; H -2.270 -0.340 0.812; F 0.079 1.571 0.296; F 0.717 -0.207 -1.415"}}, {"species": "F", "name": "fluorine atom", "formula": "F", "smiles": "[F]", "spin": "doublet", "⟨S²⟩_in_ωB97M-V": 0.752}], "run_times": ["search over shapes, conformers and spins, with the learned potential OrbMol-v2, 2 runs (10 to 11 atoms): 18 to 26 s each on 4 vCPUs (AMD EPYC).", "PBE0-D3(BJ) relaxations and vibrations, in the DFT code, 3 runs (1 to 11 atoms): 4 to 93 s each on 4 vCPUs (AMD EPYC).", "single points in four functionals, with PBE0's charges and bond orders, in the DFT code, 3 runs (1 to 11 atoms): 3 to 74 s each on 4 vCPUs (AMD EPYC).", "CCSD(T) in a triple-zeta basis, and MP2 in a quadruple-zeta one, in the DFT code (11 atoms): 43 s on 16 vCPUs (AMD EPYC).", "CCSD(T) in a triple-zeta basis, and MP2 in a quadruple-zeta one, in the DFT code (10 atoms): 154 s on 8 vCPUs (AMD EPYC).", "CCSD(T) in a triple-zeta basis, and MP2 in a quadruple-zeta one, in the DFT code (1 atoms): 4 s on 4 vCPUs (AMD EPYC).", "PBE0-D3(BJ) single points of the two unrelaxed fragments, in the DFT code (10 atoms): 7 s on 4 vCPUs (AMD EPYC)."]}